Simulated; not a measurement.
{"formula": "Hf2CrSi2", "space_group": "P4/mbm", "property": "relaxed structure and formation energy", "method": {"name": "r²SCAN", "program": "dft", "known_error": "On magnetic metals in our tests, it missed measured formation enthalpies by 0.08 eV per atom and volumes by 2% on average. Its competing phases and elements may have used any of our builds. Put on one zero, their energies agreed within 0.13 meV per atom in nine of ten, but about one magnetic run in fifty ended in another state."}, "notes": ["A learned potential took the relaxation's first steps, and DFT finished it. No distortion of lower symmetry was looked for, except any that an order of spins or orbitals brings, so the crystal may be unstable against one.", "The values with spin–orbit coupling rest on a further run, with no atom moved and the spins started along c. All the others leave it out.", "The hull is built from a list of measured and predicted phases of these elements, in the same method. Most of those were relaxed by a learned potential and then loosely by DFT, which in a few left the potential's cell as it was.", "In our tests the cohesive energies of 22 transition metals missed by 0.4 eV per atom on average, and a compound carries its elements' errors in proportion.", "The states at the Fermi level are averaged over about 0.1 eV.", "The formation energy is relative to hcp Hf, antiferromagnetic bcc Cr and diamond Si.", "Our list of phases has no other structure of this formula, so none was compared.", "r²SCAN puts the magnetic metals Cr, Fe and Co too low in energy beside many of their compounds, so one that has been made can seem unstable, most of all where that element is among its competing phases. In our tests, the formation energies of CoSb, Co₂P, Zr₂Co, HfCo₂, FeGe, FeSi and Cr₃Si lay about 0.1 to 0.2 eV per atom above measured ones, but those of Pt's alloys with Cr or Fe (CrPt₃, FePt, FePt₃ and Fe₃Pt) lay about as far below.", "r²SCAN can give a metal moments that are too large, or that the real one lacks, and can choose the wrong order."], "caution": "Some of these results are doubtful; see the notes after them.", "values": {"formation_energy_eV_per_atom": -0.638, "energy_above_hull_meV_per_atom": 64, "cohesive_energy_eV_per_atom": 5.75, "band_gap_eV": 0.0, "states_at_fermi_level_per_eV_per_atom": 0.6, "unenhanced_sommerfeld_coefficient_mJ_per_K2_per_mol_of_atoms": 1.41, "density_g_per_cm3": 9.39, "volume_Å3_per_atom": 16.45, "magnetic_order": "antiferromagnetic", "kind_of_order_is_decided_in_this_method": true, "net_moment_μB_per_formula_unit": 0.0, "formation_energy_with_spin_orbit_eV_per_atom": -0.641, "band_gap_with_spin_orbit_eV": 0.0, "states_at_fermi_level_with_spin_orbit_per_eV_per_atom": 0.6, "dimensions_of_bonding": 3, "is_polar": false, "nearest_neighbours_Å": {"Si–Si": 2.41, "Cr–Si": 2.54, "Hf–Si": 2.65}, "neighbours": {"Hf": "6 Si (2 at 2.65 and 4 at 2.80 Å), 4 Cr at 3.09 Å and 5 Hf (1 at 3.18 and 4 at 3.39 Å)", "Cr": "4 Si at 2.54 Å and 8 Hf at 3.09 Å [cuboctahedron]", "Si": "1 Si at 2.41 Å, 2 Cr at 2.54 Å and 6 Hf (2 at 2.65 and 4 at 2.80 Å)"}, "shortest_distances_of_other_pairs_Å": {"Cr–Cr": 3.92}, "lowest_mixture_of_other_formulas": [{"formula": "HfCrSi", "space_group": "Pnma", "share_of_atoms": 0.6, "formation_energy_eV_per_atom": -0.598, "structure_is_from": "the Materials Project"}, {"formula": "HfSi", "space_group": "Pnma", "share_of_atoms": 0.4, "formation_energy_eV_per_atom": -0.857, "structure_is_from": "the Materials Project"}], "energy_above_that_mixture_meV_per_atom": 64}, "structure": {"cell": {"a": 6.48, "c": 3.917}, "sites": [["Hf", "4g", 0.1735, 0.6735, 0], ["Cr", "2b", 0, 0, 0.5], ["Si", "4h", 0.3686, 0.8686, 0.5]], "relaxed_in": "r²SCAN", "before_relaxation": {"source": "a calculated one from the Alexandria database", "space_group": "P4/mbm", "cell": {"a": 6.478, "c": 3.84}, "sites": [["Hf", "4g", 0.174, 0.674, 0], ["Cr", "2b", 0, 0, 0.5], ["Si", "4h", 0.3685, 0.8685, 0.5]]}}, "notes_on_the_results": {"notes": ["In its magnetic order, a distortion strains the crystal by up to 0.3%, which is averaged out in the structure that is given."]}, "run_times": {"relaxation_and_ground_state": ["The learned potential PET-OMat, first guess at the structure, which DFT may not use (10 atoms): 11 s on 4 vCPUs (AMD EPYC).", "r²SCAN single point, 13 runs: from 10 s (10 atoms, 192 k-points, light settings) to 79 s (20 atoms, 96 k-points, spin-polarised, light settings) on 4 vCPUs (Intel Xeon), summing to 7.2 min.", "r²SCAN single point, 14 runs (spin-polarised): from 10 s (20 atoms, 96 k-points, light settings) to 67 s (20 atoms, 256 k-points) on 16 vCPUs (Intel Xeon), summing to 6.3 min.", "r²SCAN relaxation, 4 runs (spin-polarised): from 24 s (10 atoms, 224 k-points, 6 steps) to 2.6 min (20 atoms, 5×5×5 k-mesh, 6 steps) on 16 vCPUs (Intel Xeon), summing to 4.6 min.", "r²SCAN single point (20 atoms, 96 k-points, spin-polarised, light settings): 95 s on 4 vCPUs (Intel Xeon).", "r²SCAN single point with band energies (20 atoms, 256 k-points, bands at 147 k-points, spin-polarised): 2.4 min on 16 vCPUs (Intel Xeon).", "r²SCAN single point with density of states (20 atoms, 72 k-points, 576-point k-mesh for the density of states, spin-polarised): 61 s on 16 vCPUs (Intel Xeon).", "r²SCAN+SOC single point with density of states (20 atoms, 72 k-points, 576-point k-mesh for the density of states): 8.8 min on 16 vCPUs (Intel Xeon).", "Together these used 6.8 vCPU-hours."]}}